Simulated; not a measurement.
{"formula": "LiTaMo2O6", "space_group": "R3", "property": "magnetic ordering temperature, exchange couplings and magnons", "method": {"name": "r²SCAN+U (U = 2.7 eV on Mo) fit to collinear orders' energies, with a classical Monte Carlo", "program": "Our DFT code and UppASD 6.0.2", "known_error": "On oxides and fluorides with a U it was mostly too low, and came within a quarter of the measured ordering temperature for 7 of 9 in our first test but only 1 of 11 in a second, where it gave 0.1 to 2 times the measured one, and it was far too high for a ferromagnetic iodide."}, "notes": ["The couplings are from the energies of collinear orders, with the relaxed crystal held. 17 runs were made, in cells of up to 20 atoms. The k-meshes have 48 to 98 points.", "The magnons are from linear spin-wave theory without anisotropy.", "The Curie–Weiss temperature is much rougher than an ordering temperature, and can have the wrong sign where couplings compete.", "A coupling's neighbours are the number of such pairs that an atom of its first site has, on average.", "With the same couplings, quantum spins S would have mean-field and Curie–Weiss temperatures (S + 1)/S times as large as these classical ones.", "With a U the couplings and magnons may still be too strong. Classical spins order too low, which can hide that in the temperature.", "An element's sites are numbered as they come in the structure.", "The values leave out spin–orbit coupling.", "The remaining notes are on the crystal's structure and ground state.", "In r²SCAN+U, our DFT code puts Mo₂O₃, of which our lists have no measured sample, 0.2 eV per Mo below a mixture of Mo and MoO₂, with the metal at its fitted energy. VASP, whose U acts on other orbitals, puts it 0.1 eV above. So the energy of a reaction in which trivalent Mo changes its valence is unsure by a few tenths of an eV per Mo, which can bear on the energy above the hull.", "The gap in r²SCAN+U may be too narrow, but a U on Mo or W can also open a gap in a crystal that is really a metal.", "r²SCAN+U can choose the wrong magnetic order, or give one to a crystal that really has none."], "structure": {"cell": {"a": 5.285, "c": 14.717}, "sites": [["Li", "3a", 0, 0, 0], ["Ta", "3a", 0, 0, 0.4573], ["Mo", "3a", 0, 0, 0.2606], ["Mo", "3a", 0, 0, 0.7614], ["O", "9b", 0.0056, 0.3301, 0.5142], ["O", "9b", 0.0062, 0.7132, 0.3605]], "relaxed_in": "r²SCAN+U (U = 2.7 eV on Mo)", "starting_structure": "a calculated one from the Alexandria database"}, "values": {"neel_temperature_K": 68, "mean_field_temperature_K": 97, "curie_weiss_temperature_K": -72, "model_keeps_the_order": true, "magnon_bandwidth_meV": 19, "fastest_magnon_speed_km_per_s": 5.4, "mean_spins_with_what_they_induce_μB": {"Mo1": 3.0, "Mo2": 3.0}, "chief_couplings": [{"pair": "Mo1–Mo2", "distance_Å": 3.91, "neighbours": 3, "spins": "parallel", "J_meV": 1.1}, {"pair": "Mo1–Mo2", "distance_Å": 3.92, "neighbours": 3, "spins": "opposed", "J_meV": -6.27}, {"pair": "Mo1–Mo2", "distance_Å": 6.57, "neighbours": 3, "spins": "parallel", "J_meV": -0.12}, {"pair": "Mo1–Mo1", "distance_Å": 5.28, "neighbours": 6, "spins": "parallel", "J_meV": 0.2}, {"pair": "Mo1–Mo1", "distance_Å": 5.78, "neighbours": 6, "spins": "opposed", "J_meV": -0.62}, {"pair": "Mo1–Mo1", "distance_Å": 7.83, "neighbours": 6, "spins": "opposed", "J_meV": -0.08}, {"pair": "Mo2–Mo2", "distance_Å": 5.28, "neighbours": 6, "spins": "parallel", "J_meV": -0.13}, {"pair": "Mo2–Mo2", "distance_Å": 5.78, "neighbours": 6, "spins": "opposed", "J_meV": -0.06}, {"pair": "Mo2–Mo2", "distance_Å": 7.83, "neighbours": 6, "spins": "opposed", "J_meV": -0.24}]}, "ground_state": {"method": "r²SCAN+U", "program": "our DFT code", "energy_above_hull_meV_per_atom": 55, "magnetic_order": "antiferromagnetic"}, "notes_on_the_results": {"notes": ["They are fitted to E = −Σ J e·e over pairs of unit vectors, so a positive J favours parallel spins. There are 10 couplings, out to 7.8 Å, which take in those of longer bonds. Of the couplings, 1 is too small to tell from none, and taken as none. The fit has no separate term for 2 bonds within that reach, the shortest at 7.35 Å, so their couplings are either missing or taken in by others. The fit misses the energies by 0.02 meV per spin, where those energies span 22 meV per spin.", "All of one atom's couplings add up to: Mo1 +27.2, Mo2 +22.7 meV. In such a sum each counts as positive where it favours this order. In the model, parallel spins lie 22 meV per spin above this order, with the structure held.", "In the model this order is stable against every small turn, so no spiral, canting or other order lies lower."]}, "run_times": {"this_property": ["Our DFT code, r²SCAN+U single point, 7 runs (spin-polarised): from 19 s (10 atoms, 98 k-points) to 53 s (20 atoms, 49 k-points) on 4 vCPUs (Intel Xeon), summing to 4.2 min.", "Our DFT code, r²SCAN+U single point, 10 runs (20 atoms, 48 k-points, spin-polarised): 13 to 23 s each on 16 vCPUs, summing to 3.3 min.", "UppASD, classical Heisenberg Monte Carlo temperature scan with the model's ground state and spin waves (4 spins and 54 couplings per cell, supercells of some thousands of spins): 17 s on 16 vCPUs (AMD EPYC).", "Together these used 75 vCPU-minutes."]}}